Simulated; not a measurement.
{"formula": "Fe2TiSi", "space_group": "Fm-3m", "property": "band gap", "method": {"name": "HSE06, without phonons or spin–orbit coupling, but for the values that name the coupling", "program": "dft", "known_error": "In our tests on eight compounds of Cr, Fe, Co or Ni without moments, HSE06's gap was always wider than the measured one, by 0.5 to 2.3 eV, about as much as it lay above plain r²SCAN's."}, "structure": {"cell": {"a": 5.645}, "sites": [["Fe", "8c", 0.25, 0.25, 0.25], ["Ti", "4a", 0, 0, 0], ["Si", "4b", 0.5, 0.5, 0.5]], "relaxed_in": "r²SCAN", "starting_structure": "a calculated one from the Materials Cloud three-dimensional crystals database, as copied in the data set Massive Atomic Diversity"}, "values": {"band_gap_eV": 1.93, "gap_type": "indirect", "valence_top_at": "Γ", "conduction_bottom_at": "X", "least_direct_gap_eV": 2.1, "least_direct_gap_at": "Γ", "band_gap_with_spin_orbit_eV": 1.91}, "measured": ["Measured on Fe2TiSi (full Heusler L2_1, Fm-3m): band gap 0.4 eV (film, 300 K, optical absorption)."], "ground_state": {"method": "r²SCAN", "program": "dft", "energy_above_hull_meV_per_atom": 0, "band_gap_eV": 0.79, "magnetic_order": "none"}, "notes_on_the_results": {"notes": ["The gap with spin–orbit coupling is HSE06's, less the 0.02 eV that the coupling takes from the gap in r²SCAN on this structure."]}, "run_times": {"this_property": ["HSE06 single point with band energies (4 atoms, 7×7×7 k-mesh, bands at 1 k-point): 11 s on 16 vCPUs (AMD EPYC).", "r²SCAN+SOC single point with band energies (4 atoms, 7×7×7 k-mesh, with a search for the band edges): 24 s on 4 vCPUs (AMD EPYC).", "Together these used 4.5 vCPU-minutes.", "Of these, the runs added for a study of the band edges with spin–orbit coupling used 96 vCPU-seconds."]}}